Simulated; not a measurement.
{"formula": "Li2Cr(CO3)(PO4)", "space_group": "P2_1", "property": "magnetic ordering temperature, exchange couplings and magnons", "method": {"name": "r²SCAN+U (U = 1 eV on Cr) fit to collinear orders' energies, with a classical Monte Carlo", "program": "The DFT code and UppASD 6.0.2", "known_error": "On oxides and fluorides with a U it was mostly too low, and came within a quarter of the measured ordering temperature for 7 of 9 in our first test but only 1 of 11 in a second, where it gave 0.1 to 2 times the measured one, and it was far too high for a ferromagnetic iodide."}, "notes": ["These values belong to the calculated collinear order, which may well not be the real one, and another order would have others.", "The couplings are from the energies of collinear orders, with the relaxed crystal held. 16 runs were made, in cells of up to 48 atoms. The k-meshes have 18 to 36 points.", "The model leaves out anisotropy, which can hold a collinear order against a small gain.", "The Curie–Weiss temperature is much rougher than an ordering temperature, and can have the wrong sign where couplings compete.", "A coupling's neighbours are the number of such pairs that an atom of its first site has, on average.", "With the same couplings, quantum spins S would have mean-field and Curie–Weiss temperatures (S + 1)/S times as large as these classical ones.", "With a U the couplings and magnons may still be too strong. Classical spins order too low, which can hide that in the temperature.", "The remaining notes are on the crystal's structure and ground state.", "In our tests on oxides, the gap in r²SCAN with a U missed measured ones by 0.5 eV on average, and was about as often too wide as too narrow.", "r²SCAN+U can choose the wrong magnetic order, or give one to a crystal that really has none."], "caution": "Some of these results are doubtful; see the notes after them.", "values": {"neel_temperature_K": null, "mean_field_temperature_K": null, "curie_weiss_temperature_K": -6.4, "model_keeps_the_order": false, "magnon_bandwidth_meV": null, "mean_spins_with_what_they_induce_μB": {"Cr": 3.0}, "chief_couplings": [{"pair": "Cr–Cr", "distance_Å": 4.88, "neighbours": 2, "spins": "half opposed", "J_meV": -0.41}, {"pair": "Cr–Cr", "distance_Å": 4.98, "neighbours": 2, "spins": "opposed", "J_meV": -0.14}, {"pair": "Cr–Cr", "distance_Å": 5.02, "neighbours": 2, "spins": "half opposed", "J_meV": 0.1}, {"pair": "Cr–Cr", "distance_Å": 6.3, "neighbours": 2, "spins": "opposed", "J_meV": -0.37}, {"pair": "Cr–Cr", "distance_Å": 6.34, "neighbours": 2, "spins": "half opposed", "J_meV": -0.01}, {"pair": "Cr–Cr", "distance_Å": 7.08, "neighbours": 2, "spins": "half opposed", "J_meV": -0.01}, {"pair": "Cr–Cr", "distance_Å": 8.03, "neighbours": 2, "spins": "parallel", "J_meV": 0.0}]}, "structure": {"cell": {"a": 4.977, "b": 6.304, "c": 8.227, "beta": 95.97}, "sites": [["Li", "2a", 0.2086, 0, 0.0999], ["Li", "2a", 0.2642, 0.2806, 0.7221], ["Cr", "2a", 0.2054, 0.4919, 0.3237], ["C", "2a", 0.3261, 0.4923, 0.047], ["P", "2a", 0.2707, 0.9954, 0.4176], ["O", "2a", 0.0738, 0.4901, 0.0782], ["O", "2a", 0.1341, 0.0141, 0.5733], ["O", "2a", 0.1635, 0.8073, 0.3074], ["O", "2a", 0.2094, 0.1838, 0.3009], ["O", "2a", 0.4002, 0.4645, 0.908], ["O", "2a", 0.4216, 0.467, 0.5392], ["O", "2a", 0.4952, 0.5199, 0.1764]], "relaxed_in": "r²SCAN+U (U = 1 eV on Cr)", "starting_structure": "a calculated one from the Materials Project"}, "ground_state": {"method": "r²SCAN+U", "program": "dft", "energy_above_hull_meV_per_atom": 27, "magnetic_order": "antiferromagnetic"}, "notes_on_the_results": {"notes": ["They are fitted to E = −Σ J e·e over pairs of unit vectors, so a positive J favours parallel spins. There are 7 couplings, out to 8.0 Å, which take in those of longer bonds. The fit has no separate term for one bond within that reach, at 8.03 Å, so its coupling is either missing or taken in by others. The fit misses the energies by 0.00 meV per spin, where those energies span 1.3 meV per spin.", "All of one atom's couplings add up to: Cr +1.00 meV. In such a sum each counts as positive where it favours this order. In the model, parallel spins lie 1.3 meV per spin above this order, with the structure held.", "Cooled in UppASD, the model ends in a spiral or canted state, 0.09 meV per spin below this order. That gain is 15.0% of the cooled state's energy. In that state the Cr–Cr pairs at 4.88 Å that are parallel in this order have a mean cosine of −0.34, and the Cr–Cr pairs at 4.88 Å that are opposed in this order have a mean cosine of −0.34.", "In a classical Monte Carlo (UppASD) the cooled state orders at 1.8 K, against 4.5 K in mean field. Since that state isn't the collinear order that was calculated, neither of its temperatures is given as a value. In one direction its order has next to no stiffness, since its layers or chains are hardly coupled or since couplings cancel, and a lone layer or chain of such spins never quite orders. So the Monte Carlo's figure is only an estimate: the temperature at which the order spreads across the finite sample that was simulated, or across one of its layers. Whether and where the real crystal orders would depend on its anisotropy and on quantum fluctuations, which are left out."]}, "run_times": {"this_property": ["r²SCAN+U single point, 15 runs (spin-polarised): from 17 s (24 atoms, 36 k-points) to 41 s (48 atoms, 24 k-points) on 16 vCPUs (Intel Xeon), summing to 6.8 min.", "r²SCAN+U single point (24 atoms, 36 k-points, spin-polarised): 37 s on 4 vCPUs (Intel Xeon).", "UppASD, classical Heisenberg Monte Carlo temperature scan with the model's ground state (4 spins and 28 couplings per cell, supercells of some thousands of spins): 37 s on 16 vCPUs (AMD EPYC).", "Together these used 2.0 vCPU-hours."]}}